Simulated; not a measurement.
{"material": "rutile TiO₂, as a (101) film clamped to the lattice of SnO₂", "wanted": "its permittivity, soft modes and gap, as a capacitor's dielectric", "series": ["rutile TiO₂, as a (hkl) film clamped to the lattice of SnO₂: the film's plane changes", "rutile TiO₂, as a (101) film clamped to the lattice of an electrode: the electrode changes", "rutile TiO₂, as a (101) film strained towards the lattice of SnO₂: the share of the misfit changes"], "method": "Plane-wave PAW DFT in VASP 6.6.1 (a patched build, r10), at 0 K and without spin, in a neutral periodic cell, Ti₈O₁₆. It has a cutoff of 600 eV, mostly the GW potentials, a correction for Pulay stress, and 16 k-points, moved a quarter of a step off Γ. The learned potential PET-MAD searched for distortions from 33 shaken starts, and PBEsol relaxed its lowest 3 minima and went on from the lowest. As that was polar, PBEsol also relaxed three starts with rutile's vibration at (½, ½, ¼) in place of the polar shift, of which none ended clearly lower. Since a modulated form came close, r²SCAN+rVV10 and the LDA relaxed it too, and r²SCAN+rVV10 went on from it, as it ended lower. Each functional relaxed the atoms and the lattice itself, and went on downhill wherever a vibration at Γ was unstable, alone or with a strain, whose stiffness was taken from the learned potential. So only distortions with this cell's period were tried. The film is a bulk cell with no surfaces, which can stretch and shear out of its plane. Its strain is counted from the stress-free cell's lattice in the same functional, made tetragonal at its own volume, and is positive in tension. The electrode gives only its lattice, which is relaxed in that functional without spin. The misfit is between the two crystals' lattices, each averaged to its ideal phase's symmetry. Force constants are by central differences: along all 69 directions in PBEsol, and along the soft and polar ones (37 in r²SCAN+rVV10 and 11 in the LDA) in the others, with PBEsol's between the rest. Optical permittivities and Born charges are by perturbation theory, which VASP doesn't have for meta-GGAs. So each permittivity that is labelled r²SCAN+rVV10 has that functional's structure and forces, but PBEsol's optical part and Born charges on that structure. For fields of 1 MV/cm, the atoms are relaxed at fixed strain under the field's forces on their zero-field Born charges, with the symmetry that the field leaves. Gaps are on a finer mesh through Γ. A hybrid's is for the r²SCAN+rVV10 structure, as PBEsol's gap there plus the hybrid's change from it on a coarse mesh. The dielectric-dependent hybrid is PBE0 with its share of exact exchange set to 1 over PBEsol's mean optical permittivity there.", "definitions": "Permittivities are relative and at fixed strain, for one domain with classical ions at 0 K, and have no part from moving walls, hopping defects or carriers. a, b and c are the conventional axes of the ideal rutile structure, as this cell deforms them. Where it shears them, values along a, b and c are along the three perpendicular directions that lie nearest to them. A mean is a third of the trace. A numerical range is for every force constant being 0.1 eV/Å² stiffer or softer, and a permittivity is given as over a value where a direction that carries a dipole is too flat to resolve. The permittivity between two fields is the change in electric displacement over the change in field, each applied to the relaxed cell. An axis's soft mode is the lowest transverse vibration that gives at least a tenth of the ions' permittivity along it, or else the one that gives most. Where several give about a tenth, a slight change in the forces can change which that is. Even with no strain, a film's plane can split equal vibrations, and so their share. A negative frequency is an imaginary one. A polar distortion is one that allows a polarisation which the ions on their ideal sites wouldn't, and may be only a dopant's off-centring. Shifts are from the nearest ideal sites, less the anions' mean shift. Their polarisation has no part from the electrons, and includes that of the atoms that move around a dopant or vacancy, which isn't ferroelectricity. Space groups hold within 0.012 Å, and coordinations are Hoppe's effective ones. A cell's framework is the bonds of the cations on Ti's sites, up to 1.3 times each one's mean length. The cell counts as its phase while it keeps most of the ideal framework's bonds, gains few others, and keeps roughly its shape, so it may be tilted, distorted, or rebuilt around a dopant.", "known_errors": ["Against measurements, where the first method is judged by marks that were set beforehand. In these checks alone, a cell with any polar distortion counts as having a 1/ε of 0, since none of the measured crystals is ferroelectric.", "1/ε of rutile, anatase, SnO₂ and GeO₂ at room temperature, in r²SCAN+rVV10, PBEsol and the LDA: 7 values are off by a mean 27%, 31% and 21%, or with signs −23%, −31% and −19% (mark 20%). That misses.", "1/ε of rutile, titanates and BaZrO₃ under 50 K, in r²SCAN+rVV10, PBEsol and the LDA: 6 values are off by a mean 32%, 49% and 31%, or with signs −27%, −49% and −2.7% (mark 20%). That misses.", "1/ε between undoped oxides or their axes, in r²SCAN+rVV10, PBEsol and the LDA: 20 changes are off by 23%, 24% and 26% of their mean size (mark 50%); the sign is right in 20, 20 and 20 of 20 (mark 80%). That passes. Scored again afterwards, with each polar cell's own permittivity: 20 changes are off by 24%, 26% and 26% of their mean size; the sign is right in 20, 19 and 20 of 20.", "Anatase's soft mode under strain, with no measurement on strained rutile, in r²SCAN+rVV10, PBEsol and the LDA: 3 changes are off by 113%, 121% and 62% of their mean size (mark 50%); the sign is right in 3, 3 and 3 of 3 (mark 100%). That misses.", "SrTiO₃'s permittivity between ±1 MV/cm at room temperature, from a fit that is probably extrapolated, and which of two directions in rutile a field lowers more, in r²SCAN+rVV10, PBEsol and the LDA: 1 value is off by 39%, 54% and 17%, or with signs 39%, 54% and 17% (mark 30%); the sign is right in 1, 1 and 1 of 1 (mark 100%). That misses.", "Undoped oxides' soft modes at room temperature, in r²SCAN+rVV10, PBEsol and the LDA: 11 values are off by a mean 17%, 27% and 15%, or with signs −14%, −27% and −9% (mark 15%). That misses.", "Lattice constants from rutile to RuO₂, IrO₂ and SnO₂, in r²SCAN+rVV10, PBEsol and the LDA: 6 changes are off by 10%, 17% and 16% of their mean size (mark 20%); the sign is right in 6, 6 and 6 of 6 (mark 100%). That passes.", "Undoped oxides' lattice constants at room temperature, in r²SCAN+rVV10, PBEsol and the LDA: 12 values are off by a mean 0.2%, 0.3% and 1.2%, or with signs −0.2%, −0.3% and −1.2% (mark 0.5%). That passes.", "Undoped oxides' optical permittivity, which for the first method is PBEsol's on its structure, in r²SCAN+rVV10, PBEsol and the LDA: 7 values are off by a mean 15%, 16% and 15%, or with signs 15%, 16% and 15% (mark 10%). That misses.", "Undoped oxides' gaps, mostly optical ones, in HSE06, the dielectric-dependent hybrid, r²SCAN+rVV10, PBEsol and the LDA: 18 values are off by a mean 8%, 6%, 29%, 42% and 40%, or with signs −2.6%, 3.0%, −29%, −42% and −40% (mark 10%); 11 changes are off by 38%, 20%, 38%, 48% and 43% of their mean size (mark 50%); the sign is right in 10, 11, 10, 9 and 10 of 11 (mark 80%). That passes.", "Undoped rutile TiO₂ is much too soft here. Its permittivity in r²SCAN+rVV10 is about 270 along a and 440 along c, against a measured 90 and 167 at room temperature, and 115 and 251 at 4 K (Samara and Peercy). So it probably turns polar too readily with strain or dopants. In PBEsol even the stress-free crystal distorts, by its vibration at (½, ½, ¼), which the real one doesn't.", "A ferroelectric cell's permittivity is that of one frozen domain. So a dopant or strain that makes it more polar can lower it here, and yet raise it at room temperature, by bringing the Curie point nearer. No such permittivity has a check against measurements.", "A finer k-mesh moved a soft mode's force constant by up to 0.1 eV/Å² in rutile, anatase and SrTiO₃, which is about 3% of a permittivity of 100, and 30% of one of 1,000. Equivalent axes can differ by as much. Four cases were repeated whole on finer meshes, which moved their gaps by under 1%.", "In the first 63 repeats in Quantum ESPRESSO, with other potentials, PBEsol's 1/ε differed by a median 3%. Soft crystals differed more: KTaO₃'s permittivity was about 330 here and 2,500 there, and BaO's 109 and 75.", "The learned potential slightly favours polar forms. Of the first 135 cells that were searched again from another seed, two ended lower, by 1 and 4 meV per formula unit. "], "doubts": ["Some of these results are doubtful; see the notes after them."], "static_permittivity_normal_to_the_film": {"r²SCAN+rVV10": 122, "PBEsol": 186, "LDA": 191}, "static_permittivity_along_a_b_c": {"r²SCAN+rVV10": [109, 102, 206], "PBEsol": [75.2, 41.0, 147], "LDA": [94.2, 60.4, 145]}, "mean_static_permittivity": {"r²SCAN+rVV10": 139, "PBEsol": 87.9, "LDA": 99.9}, "principal_static_permittivities": {"r²SCAN+rVV10": [78.4, 102, 237], "PBEsol": [36.4, 41.0, 186], "LDA": [48.4, 60.4, 191]}, "optical_permittivity_along_a_b_c": {"PBEsol on the r²SCAN+rVV10 structure": [6.37, 6.37, 8.32], "PBEsol": [6.28, 6.26, 8.02], "LDA": [6.59, 6.6, 8.25]}, "normal to the film": {"static_permittivity's_numerical_range": {"r²SCAN+rVV10": [117, 128], "PBEsol": [177, 196], "LDA": [182, 201]}, "permittivity_between_fields_of_±1_MV_per_cm": {"r²SCAN+rVV10": 126, "PBEsol": 192, "LDA": 178}, "polarisation_gained_in_each_field_uC_per_cm2": {"r²SCAN+rVV10": [11.14, 10.93], "PBEsol": [20.46, 13.43], "LDA": [16.22, 15.09]}, "energy_stored_in_each_field_J_per_cm3": {"r²SCAN+rVV10": [5.67, 5.52], "PBEsol": [10.68, 6.29], "LDA": [7.85, 7.23]}}, "soft_mode_along_a_b_c_per_cm": {"r²SCAN+rVV10": [102, 93, 102], "PBEsol": [127, 239, 127], "LDA": [128, 206, 128]}, "its_share_of_the_ions'_permittivity": {"r²SCAN+rVV10": [0.67, 0.17, 0.4], "PBEsol": [0.73, 0.84, 0.84], "LDA": [0.77, 0.9, 0.78]}, "the_cell's_lowest_and_highest_optical_vibration_per_cm": {"PBEsol": [89, 766]}, "gap_eV": {"r²SCAN+rVV10": 2.41, "PBEsol": 2.21, "LDA": 2.14, "HSE06": 3.59, "dielectric-dependent hybrid": 3.34}, "dielectric-dependent_hybrid's_share_of_exact_exchange": 0.142, "space_group": {"r²SCAN+rVV10": "P1, with a polar distortion", "PBEsol": "Pc, with a polar distortion", "LDA": "Pc, with a polar distortion"}, "a_b_c_A": {"r²SCAN+rVV10": [4.749, 4.747, 2.93], "PBEsol": [4.754, 4.769, 2.929], "LDA": [4.7, 4.724, 2.906]}, "angles_deg": {"r²SCAN+rVV10": [90.0, 93.4, 90.0], "PBEsol": [90.0, 93.9, 90.0], "LDA": [90.0, 94.2, 90.0]}, "volume_per_formula_unit_A3": {"r²SCAN+rVV10": 32.97, "PBEsol": 33.12, "LDA": 32.17}, "mean_polar_shift_of_Ti_along_a_b_c_A": {"r²SCAN+rVV10": [-0.005, 0.001, 0.003], "PBEsol": [-0.162, 0.0, 0.099], "LDA": [-0.123, 0.0, 0.101]}, "polarisation_of_the_ions'_shifts_by_formal_charges_uC_per_cm2": {"r²SCAN+rVV10": 1.2, "PBEsol": 36.8, "LDA": 31.7}, "as_a_film": {"normal_along_a_b_c": [0.54, 0.0, 0.84], "electrode's_a_c_A": {"r²SCAN+rVV10": [4.747, 3.201], "PBEsol": [4.769, 3.211], "LDA": [4.724, 3.192]}, "strain_of_a_c_that_sets_the_plane_percent": {"r²SCAN+rVV10": [3.56, 8.48], "PBEsol": [3.83, 9.26], "LDA": [3.8, 9.34]}, "mean_stress_in_the_plane_GPa": {"r²SCAN+rVV10": 11.4, "PBEsol": 10.2, "LDA": 12.5}, "energy_over_the_stress-free_cell_meV_per_formula_unit": {"r²SCAN+rVV10": 116.0, "PBEsol": 115.3, "LDA": 134.9}}, "what_explains_them_in_r²SCAN+rVV10": {"by_element": {"Ti": {"mean_bond_A": 1.95, "shortest_bond_A": 1.847, "coordination": 5.3, "largest_shift_A": 0.19, "mean_PBEsol_born_charge_along_a_b_c_e": [5.34, 5.36, 7.38]}, "O": {"largest_shift_A": 0.05, "mean_PBEsol_born_charge_along_a_b_c_e": [-2.67, -2.68, -3.69]}}, "framework's_bonds": {"ideal": 48, "lost": 0, "new": 0}, "valence_edge": {"over_the_mean_potential_at_the_oxygen_cores_eV": 122.63, "elements'_shares": {"O": 0.95, "Ti": 0.05}}, "conduction_edge": {"over_the_mean_potential_at_the_oxygen_cores_eV": 125.05, "elements'_shares": {"Ti": 0.95, "O": 0.05}}}, "changes": {"from": "rutile TiO₂, as a (101) film at 0% biaxial strain", "1000 over the static permittivity normal to the film": {"r²SCAN+rVV10": 5.6, "PBEsol": 4.0, "LDA": 1.8, "methods_agree_on_the_sign": "yes"}, "1000 over the mean static permittivity": {"r²SCAN+rVV10": 4.1, "PBEsol": 9.3, "LDA": 5.9, "methods_agree_on_the_sign": "yes"}, "the permittivity between fields of ±1 MV/cm normal to the film": {"r²SCAN+rVV10": -147.0, "PBEsol": -174.0, "LDA": -60.0, "methods_agree_on_the_sign": "yes"}, "the gap, in eV": {"r²SCAN+rVV10": 0.2, "PBEsol": 0.34, "LDA": 0.3, "HSE06": 0.19, "dielectric-dependent hybrid": 0.34, "methods_agree_on_the_sign": "yes"}}, "r²SCAN+rVV10_structure": {"cell_A": [[4.741, 4.747, -0.271], [4.741, -4.747, -0.271], [-4.729, 0.0, -5.59]], "fractional_positions": {"Ti": "0.3954 0.8903 0.7498; 0.1181 0.6509 0.2495; 0.8538 0.3582 0.7484; 0.2338 0.2714 0.5016; 0.6311 0.0981 0.2512; 0.0263 0.0048 0.9989; 0.7646 0.7290 0.4991; 0.4732 0.4926 0.9991", "O": "0.3757 0.1844 0.7546; 0.3709 0.5639 0.7449; 0.0564 0.7503 0.5017; 0.4394 0.7513 0.4957; 0.1247 0.3117 0.2442; 0.1237 0.9322 0.2519; 0.1947 0.4994 0.9991; 0.8763 0.0695 0.7492; 0.8788 0.6865 0.7553; 0.5612 0.2504 0.5045; 0.9410 0.2471 0.4953; 0.6282 0.4378 0.2551; 0.3094 0.0002 0.0044; 0.6872 0.9987 0.9946; 0.6228 0.8172 0.2462; 0.8135 0.5038 0.0058"}}, "notes_on_the_results": {"doubts": ["The functionals differ more than twofold on the polarisation of its ions' shifts, so their static permittivities are for different states.", "In r²SCAN+rVV10, PBEsol and the LDA the cell is polar, so its permittivity may be a frozen ferroelectric's, and far from that at room temperature."]}, "run_times": ["a search with the learned potential PET-MAD, 3 runs (12 to 24 atoms): 35 to 107 s each on 16 vCPUs (AMD EPYC).", "PBEsol relaxation in VASP, 14 runs (12 to 24 atoms): 206 to 1,248 s each on 16 vCPUs (AMD EPYC, Intel Xeon).", "PBEsol forces on displaced atoms in VASP, 10 runs (24 atoms): 512 to 931 s each on 16 vCPUs (AMD EPYC, Intel Xeon).", "r²SCAN+rVV10 relaxation in VASP, 7 runs (12 to 24 atoms): 706 to 1,492 s each on 16 vCPUs (AMD EPYC, Intel Xeon).", "PBEsol permittivity and Born charges by perturbation theory in VASP, 3 runs (24 atoms): 1,175 to 1,317 s each on 16 vCPUs (AMD EPYC).", "r²SCAN+rVV10 forces on displaced atoms in VASP, 27 runs (24 atoms): 393 to 1,435 s each on 16 vCPUs (AMD EPYC, Intel Xeon).", "r²SCAN+rVV10 relaxation under constant forces in VASP, 4 runs (24 atoms): 758 to 1,529 s each on 16 vCPUs (AMD EPYC).", "r²SCAN+rVV10 levels on a fine mesh in VASP (24 atoms): 502 s on 16 vCPUs (AMD EPYC).", "PBEsol relaxation under constant forces in VASP, 2 runs (24 atoms): 300 to 349 s each on 16 vCPUs (AMD EPYC).", "PBEsol levels on a fine mesh in VASP, 3 runs (24 atoms): 195 to 295 s each on 16 vCPUs (AMD EPYC).", "LDA relaxation in VASP, 4 runs (12 to 24 atoms): 349 to 1,209 s each on 16 vCPUs (AMD EPYC).", "LDA forces on displaced atoms in VASP, 2 runs (24 atoms): 286 to 1,102 s each on 16 vCPUs (AMD EPYC, Intel Xeon).", "LDA permittivity and Born charges by perturbation theory in VASP (24 atoms): 830 s on 16 vCPUs (Intel Xeon).", "LDA relaxation under constant forces in VASP, 2 runs (24 atoms): 202 to 266 s each on 16 vCPUs (AMD EPYC, Intel Xeon).", "LDA levels on a fine mesh in VASP (24 atoms): 334 s on 16 vCPUs (AMD EPYC).", "HSE06 single point in VASP, 2 runs (24 atoms): 533 to 667 s each on 32 vCPUs (AMD EPYC, Intel Xeon).", "dielectric-dependent hybrid single point in VASP (24 atoms): 655 s on 32 vCPUs (AMD EPYC)."]}